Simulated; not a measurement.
{"formula": "Li2Sn(BO3)2", "space_group": "P-3", "property": "effective masses", "method": {"name": "r²SCAN+rVV10 without spin–orbit coupling or phonons, as the bare bands' conductivity masses, averaged over each edge's carriers at 300 K", "program": "The DFT code and BoltzTraP2 26.3.1", "known_error": "We have no test on bands as narrow as its holes', whose masses depend strongly on the functional, and whose real carriers often hop as small polarons, while in our tests the electrons' masses of 12 semiconductors were 8% off HSE06's."}, "notes": ["A carrier's mass is the harmonic mean over directions.", "The distance to the next band is the least at one k-point, among the states within 0.1 eV of the edge.", "Values are capped at 50 mₑ. A heavier mass is only rough, and the interpolation's noise can make it far too light.", "The remaining notes are on the crystal's structure and ground state.", "The gap in r²SCAN+rVV10 is typically 20 to 30% too narrow, by our tests."], "values": {"electron_mass_mₑ": 0.68, "electron_masses_by_direction_mₑ": {"in the ab plane": 0.63, "along c": 0.79}, "electron_density_of_states_mass_mₑ": 0.67, "effective_density_of_conduction_states_at_300_K_per_cm3": 1.4e+19, "conduction_bottom_at": "Γ", "distance_to_the_next_conduction_band_eV": 2.72, "hole_mass_mₑ": 5.3, "hole_masses_by_direction_mₑ": {"in the ab plane": 3.6, "along c": "over 50"}, "hole_density_of_states_mass_mₑ": 24, "effective_density_of_valence_states_at_300_K_per_cm3": 3e+21, "valence_top_at": "M", "distance_to_the_next_valence_band_eV": 0.0}, "structure": {"cell": {"a": 4.822, "c": 5.608}, "sites": [["Li", "2d", "1/3", "2/3", 0.3206], ["Sn", "1a", 0, 0, 0], ["B", "2d", "1/3", "2/3", 0.793], ["O", "6g", 0.0582, 0.3729, 0.7852]], "relaxed_in": "r²SCAN+rVV10", "starting_structure": "a calculated one from the Alexandria database"}, "ground_state": {"method": "r²SCAN+rVV10", "program": "dft", "energy_above_hull_meV_per_atom": 72, "magnetic_order": "none"}, "notes_on_the_results": {"notes": ["Holes, whose edge lies at M: 3.57 mₑ in the ab plane and 440 along c, with a harmonic mean of 5.33. Their density-of-states mass, with all bands and valleys, is 24.4 mₑ. At the edge's own wavevector, the next band lies 0.31 eV lower. Among the states within 0.1 eV of the edge, that vertical distance falls to zero."]}, "run_times": {"this_property": ["r²SCAN+rVV10 single point with band energies, 2 runs (11 atoms, 81 k-points): 5 s (bands at 1 k-point) and 6 s (bands at 88 k-points) on 4 vCPUs (Intel Xeon).", "r²SCAN+rVV10 single point with band energies, 4 runs (11 atoms, 81 k-points): from 6 s to 17 s (both of those: bands at 320 k-points) on 16 vCPUs (Intel Xeon), summing to 46 s.", "BoltzTraP2, band interpolation and Boltzmann transport (11 atoms, 4 bands, 605 irreducible k-points): 7 s on 4 vCPUs (AMD EPYC).", "Together these used 13 vCPU-minutes."]}}